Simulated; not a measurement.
{"formula": "SrAu(SeO3)2", "space_group": "C2/c", "property": "refractive index and optical absorption", "method": {"name": "r²SCAN by independent particles, moved to HSE06's gap, without excitons, local fields, phonons or spin–orbit coupling", "program": "dft", "known_error": "We have no test on magnets, and in our tests on 54 other crystals with direct gaps over 1.2 eV, it missed the refractive index measured below the gap by 3% on average."}, "notes": ["The onsets share the error of HSE06's gap. We have no test on such magnets, and in our tests on 44 magnetic insulators of 3d metals HSE06 missed the measured gap by 0.7 eV on average.", "The remaining notes are on the crystal's structure and ground state.", "r²SCAN can choose the wrong magnetic order, or give one to a crystal that really has none."], "caution": "Some of these results are doubtful; see the notes after them.", "values": {"refractive_index_at_long_wavelengths": 1.94, "electronic_permittivity": 3.77, "refractive_index_at_589_nm": 2.13, "refractive_index_at_589_nm_by_polarisation": {"at 23° from a": 1.8, "at 25° from c": 2.0, "along b": 2.53}, "birefringence_at_long_wavelengths": 0.33, "birefringence_at_589_nm": 0.736, "abbe_number": null, "onset_of_direct_absorption_at_1_per_μm_eV": 2.37, "onset_above_band_gap_eV": 0.04, "onset_of_direct_absorption_at_10_per_μm_eV": 2.37, "direct_absorption_at_589_nm_per_μm": 0, "efficiency_of_an_ideal_solar_cell_0.5_μm_thick_by_direct_absorption_percent": 3.7}, "structure": {"cell": {"a": 7.992, "b": 5.337, "c": 15.568, "beta": 92.09}, "sites": [["Sr", "4e", 0, 0.0622, 0.25], ["Au", "4a", 0, 0, 0], ["Se", "8f", 0.1328, 0.4995, 0.1033], ["O", "8f", 0.0304, 0.2178, 0.6146], ["O", "8f", 0.0376, 0.2981, 0.4071], ["O", "8f", 0.1941, 0.4411, 0.2049]], "relaxed_in": "r²SCAN", "starting_structure": "a calculated one from the Open Quantum Materials Database"}, "ground_state": {"method": "r²SCAN", "program": "dft", "energy_above_hull_meV_per_atom": 89, "magnetic_order": "antiferromagnetic"}, "notes_on_the_results": {"notes": ["Every transition is moved up by 1.27 eV, which makes the least direct gap 2.37 eV, as in HSE06. The band gap in HSE06 is 2.34 eV, and without phonons nothing is absorbed between the two.", "The transition across r²SCAN's least direct gap is weak: its Kane energy 2|p|²/m is 0.14 eV, as a mean over polarisations. Several states lie at each end, and the Kane energy is summed over those at one end. No transition at that point up to 3.0 eV higher has a mean Kane energy of 1 eV. But absorption is strong just above that gap, so the transition across the least direct gap doesn't describe the edge.", "Some polarisation reaches 1 per μm at 2.37 eV, but from 2.57 to 3.76 eV none does, and only at 4.17 eV do they all. The first polarisation lies along b and the last at 6° from a, 89° apart. In between, the strongest absorption falls back to 0.00 per μm, at 2.64 eV.", "Up to 9 eV, the mean ε₂, smoothed by 0.1 eV, has peaks of 0.62 at 4.2 eV, 2.4 at 5.2 eV and 3.9 at 7.6 eV.", "The mean index doesn't rise from 656 nm to 486, where it is 2.05 and 1.50, so it has no Abbe number.", "Sunlight (AM1.5G) offers 8.4 mA/cm² above the band gap of 2.34 eV, of which a film 500 nm thick on a mirror, with no reflection at its front, absorbs 2.0. With only the radiative loss of a perfect absorber with that gap, a film's efficiency would be 3.7%. That is as uncertain as the absorption near the edge.", "The shift exceeds the gap that it corrects, so the strength of the absorption near the edge is uncertain. Where that absorption is strong, the index is uncertain too, even at long wavelengths. In a magnet one shift for all transitions is crude, and those within an ion's own shell, which colour many such crystals, are missing. Local fields, which are strong in a molecule or a molecular ion, would lower the index most along its bonds, and can halve the birefringence. If p, d or f levels of Au form a band edge, spin–orbit coupling mixes them, which can brighten a weak or forbidden transition, though not one that parity forbids, and can shrink the spread between polarisations.", "A weaker band lies below the main absorption, and the onset at 1 per μm may be either's.", "The remaining notes are on the crystal's structure and ground state.", "Without a U, the gap in r²SCAN of a compound with moments on an open d shell can be several times too narrow."]}, "run_times": {"this_property": ["HSE06 single point with band energies (40 atoms, 18 k-points, bands at 8 k-points, spin-polarised): 95 s on 32 vCPUs (AMD EPYC).", "r²SCAN single point with independent-particle optics (40 atoms, 64 k-points, 348 bands, k·p interpolation between the k-points, spin-polarised): 3.6 min on 16 vCPUs (AMD EPYC).", "r²SCAN single point with independent-particle optics (40 atoms, 64 k-points, 1 k-point for the optics, 73 empty bands, spin-polarised): 89 s on 16 vCPUs (AMD EPYC).", "Together these used 2.2 vCPU-hours."]}}